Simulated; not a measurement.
{"formula": "C8H16N2O2", "space_group": "P2_1/c", "property": "electric field gradients and quadrupole couplings", "method": {"name": "r²SCAN+rVV10", "program": "dft", "known_error": "In our tests on 74 crystals, 83 quadrupole couplings of various elements lay typically 10% from the measured ones, and within 25% four times in five, though small ones can be far off."}, "notes": ["The gradients are for atoms at rest. Vzz is the tensor's principal value of largest size. A coupling is the size of eQVzz/h, for the isotope's tabulated quadrupole moment Q (Stone, IAEA, INDC(NDS)-0833, 2021). A site's number counts its element's sites in the structure's order.", "Our tests had no ²H, and no ¹⁴N in a molecule. Where water or a CH₃, NH₃ or NH₄ group turns, a measured coupling is an average, and can be far smaller.", "The remaining notes are on the crystal's structure and ground state.", "In a crystal of molecules, the gap in r²SCAN+rVV10 was typically 35 to 45% narrower than by G₀W₀ in our tests."], "caution": "Some of these results are doubtful; see the notes after them.", "values": {"sites": {"C1": {"Vzz_1e21_V_per_m2": 3.37, "asymmetry": 0.81}, "C2": {"Vzz_1e21_V_per_m2": 0.77, "asymmetry": 0.31}, "C3": {"Vzz_1e21_V_per_m2": -1.01, "asymmetry": 0.68}, "C4": {"Vzz_1e21_V_per_m2": 0.93, "asymmetry": 0.43}, "H1": {"Vzz_1e21_V_per_m2": 2.82, "asymmetry": 0.03, "isotope": "2H", "quadrupole_coupling_size_MHz": 0.195, "highest_NQR_line_MHz": 0.148}, "H2": {"Vzz_1e21_V_per_m2": 2.8, "asymmetry": 0.03, "isotope": "2H", "quadrupole_coupling_size_MHz": 0.193, "highest_NQR_line_MHz": 0.147}, "H3": {"Vzz_1e21_V_per_m2": 2.79, "asymmetry": 0.03, "isotope": "2H", "quadrupole_coupling_size_MHz": 0.193, "highest_NQR_line_MHz": 0.146}, "H4": {"Vzz_1e21_V_per_m2": 2.78, "asymmetry": 0.02, "isotope": "2H", "quadrupole_coupling_size_MHz": 0.192, "highest_NQR_line_MHz": 0.145}, "H5": {"Vzz_1e21_V_per_m2": 2.91, "asymmetry": 0.21, "isotope": "2H", "quadrupole_coupling_size_MHz": 0.201, "highest_NQR_line_MHz": 0.161}, "H6": {"Vzz_1e21_V_per_m2": 2.81, "asymmetry": 0.03, "isotope": "2H", "quadrupole_coupling_size_MHz": 0.194, "highest_NQR_line_MHz": 0.147}, "H7": {"Vzz_1e21_V_per_m2": 2.61, "asymmetry": 0.03, "isotope": "2H", "quadrupole_coupling_size_MHz": 0.18, "highest_NQR_line_MHz": 0.136}, "H8": {"Vzz_1e21_V_per_m2": 2.72, "asymmetry": 0.03, "isotope": "2H", "quadrupole_coupling_size_MHz": 0.188, "highest_NQR_line_MHz": 0.142}, "O": {"Vzz_1e21_V_per_m2": -13.8, "asymmetry": 0.48, "isotope": "17O", "quadrupole_coupling_size_MHz": 8.53, "highest_NQR_line_MHz": 2.46}, "N": {"Vzz_1e21_V_per_m2": -9.12, "asymmetry": 0.95, "Vzz_axis": "at 87° to the line to its nearest atom, an H", "isotope": "14N", "quadrupole_coupling_size_MHz": 4.51, "highest_NQR_line_MHz": 4.45}}}, "structure": {"cell": {"a": 4.709, "b": 10.693, "c": 10.329, "beta": 114.34}, "sites": [["C", "4e", 0.0218, 0.1171, 0.3816], ["C", "4e", 0.0863, 0.6664, 0.7168], ["C", "4e", 0.2083, 0.6998, 0.2318], ["C", "4e", 0.2581, 0.6452, 0.3768], ["H", "4e", 0.0471, 0.6263, 0.6137], ["H", "4e", 0.1339, 0.1635, 0.7714], ["H", "4e", 0.0348, 0.639, 0.3855], ["H", "4e", 0.2545, 0.6079, 0.7995], ["H", "4e", 0.3206, 0.5474, 0.058], ["H", "4e", 0.3589, 0.5516, 0.391], ["H", "4e", 0.4289, 0.6982, 0.2203], ["H", "4e", 0.4135, 0.7056, 0.4617], ["O", "4e", 0.3028, 0.115, 0.4068], ["N", "4e", 0.0973, 0.5408, 0.0504]], "relaxed_in": "r²SCAN+rVV10", "starting_structure": "a measured one from the Crystallography Open Database"}, "ground_state": {"method": "r²SCAN+rVV10", "program": "dft", "energy_above_hull_meV_per_atom": 116, "magnetic_order": "none"}, "notes_on_the_results": {"notes": ["By Löwdin's projections, N's p orbital along the axis of Vzz holds 1.60 electrons, and the two across it 1.18 each on average. These counts move charge from anions to cations, so they compare only between sites with like neighbours, and to about 0.03 electron. In our tests such counts followed large changes of a gradient, but not always those of about 10%.", "Where the asymmetry is near 1, Vzz's sign and axis say little.", "The remaining notes are on the crystal's structure and ground state.", "Its volume ends 8% smaller than in the measured structure from which it began. The calculation leaves out thermal and zero-point expansion."]}, "run_times": {"this_property": ["r²SCAN+rVV10 single point with electric field gradients (56 atoms, 84 k-points): 12 s on 16 vCPUs (AMD EPYC).", "r²SCAN+rVV10 single point (56 atoms, 84 k-points): 20 s on 16 vCPUs (AMD EPYC).", "Together these used 8.5 vCPU-minutes."]}}